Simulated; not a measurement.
{"formula": "La7Ru2Ga2", "space_group": "Imm2", "property": "orbital make-up of the electronic states", "method": {"name": "r²SCAN, with Löwdin's projections of the states", "program": "our DFT code", "known_error": "In our tests on 61 crystals, our DFT code and VASP agreed within 0.05 eV on a centre and 1 point on a share nine times in ten, but another choice of orbitals often changes a share by 10 to 60% of itself, and typically moves a centre by 0.1 eV, or by 0.3 for an early metal's d and 0.7 for a metal's p."}, "notes": ["Our DFT code projects the states on free atoms' orbitals, made orthogonal by Löwdin's method, and our own script averages over energy, so counts and shares are approximate.", "A shell's centre is the mean energy of the middle 80% of its filled states, over all its element's atoms, and its marks are the means around their 10% and 90% points. Its count includes its share of the bonds, so a formally empty shell has one too.", "Energies are from the Fermi level, and states are counted down to −12 eV, or −17 for La 5d, Ga 4s and Ga 4p. A shell may have gaps between its marks, so its centre is a mean and needn't be a level. Weight in a distant band can pull a mark far out, and the centre too.", "Densities of states are of both spins, and are converged to about 5%, except beside narrow peaks and in dips. Those at the Fermi level are averaged over about 0.1 eV, so beside a steep edge they take in its tail.", "The rest of the states lies in shells that aren't named, such as most elements' outer s, or in no orbital, as between the atoms. Most metals' empty p shells aren't projected on, so their neighbours' counts and shares take in part of that weight.", "The d shell of La is wide enough to take in part of the neighbours' states, so its weight in the filled states and at the Fermi level can be too high.", "The f shell of La is empty in the free atom, so its count is mixed in from other states, and its weight in the filled states and at the Fermi level depends much on the projection."], "structure": {"cell": {"a": 4.577, "b": 14.702, "c": 9.44}, "sites": [["La", "2a", 0, 0, 0], ["La", "4d", 0, 0.1031, 0.4039], ["La", "4d", 0, 0.3219, 0.647], ["La", "4d", 0, 0.3772, 0.2217], ["Ru", "2a", 0, 0, 0.6752], ["Ru", "2b", 0, 0.5, 0.6986], ["Ga", "4d", 0, 0.2342, 0.9475]], "relaxed_in": "r²SCAN", "starting_structure": "a calculated one from the Alexandria database"}, "values": {"filled_shells": {"La 5d": {"electrons_per_atom": 2.1, "centre_eV": -1.59, "lower_mark_eV": -3.7, "upper_mark_eV": -0.3}, "La 4f": {"electrons_per_atom": 0.2, "centre_eV": -1.34, "lower_mark_eV": -2.5, "upper_mark_eV": -0.2}, "Ru 4d": {"electrons_per_atom": 7.4, "centre_eV": -1.97, "lower_mark_eV": -2.5, "upper_mark_eV": -1.1}, "Ga 4s": {"electrons_per_atom": 1.2, "centre_eV": -5.73, "lower_mark_eV": -6.0, "upper_mark_eV": -4.9}, "Ga 4p": {"electrons_per_atom": 2.2, "centre_eV": -1.09, "lower_mark_eV": -2.3, "upper_mark_eV": -0.3}}, "states_at_the_fermi_level_per_eV_per_atom": 0.6, "mean_states_per_eV_per_atom_in_ranges_from_the_fermi_level": {"−1.5 to 0 eV": 0.9, "−0.3 to 0 eV": 0.69, "0 to 0.3 eV": 0.76, "0 to 1.5 eV": 1.07}, "shares_at_the_fermi_level_percent": {"La 5d": 67, "Ga 4p": 9, "La 4f": 7, "Ru 4d": 6, "the rest": 11}, "states_at_the_fermi_level_per_eV_per_atom_of_its_element": {"La 5d": 0.63, "La 4f": 0.066, "Ru 4d": 0.2, "Ga 4s": 0.012, "Ga 4p": 0.28}}, "ground_state": {"method": "r²SCAN", "program": "our DFT code", "energy_above_hull_meV_per_atom": 65, "magnetic_order": "none"}, "notes_on_the_results": {"notes": ["Within 1.5 eV of the Fermi level the density of states, per eV and atom and averaged over about 0.1 eV, is highest (1.42) at the upper end of that range. Within 1.5 eV of the Fermi level it is lowest (0.60) at the Fermi level."]}, "run_times": {"this_property": ["Our DFT code, r²SCAN single point with density of states (11 atoms, 9×9×9 k-mesh, 16×16×16 k-mesh for the density of states): 4.2 min on 16 vCPUs (AMD EPYC)."]}}